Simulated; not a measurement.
{"formula": "Ni3S4", "space_group": "Fd-3m", "property": "phonon spectrum", "method": {"name": "harmonic phonons by finite displacements in r²SCAN", "program": "The DFT code for the forces and phonopy 4.13 for the interpolation, with our own scripts for the force constants and sums", "known_error": "In our tests on crystals that r²SCAN makes magnetic metals, the highest optical frequency at Γ, without any longitudinal shift, was typically 4% from the measured one and at worst 19% (12 crystals), but it gave a stable ferromagnet (hcp Co) a large imaginary mode in two programs."}, "notes": ["The force constants are from frozen waves at 3 distinct wavevectors, on a superlattice that is at least 13 Å across.", "The electrons are smeared by 0.15 eV, which weakens any anomaly that comes from the Fermi surface.", "The sums over the modes are given whether or not the crystal survives to each temperature, and leave out anharmonicity, thermal expansion, the electrons' part and the spins' part.", "The forces are those of its calculated ferrimagnetic order at 0 K.", "The k-points can move a metal's low modes far: in our tests a denser mesh raised one by half in one metal, and made a large imaginary one real in another.", "The spectrum is that of this magnetic state, and weak moments that the real metal lacks could hide an instability.", "An instability that the Fermi surface causes between the calculated wavevectors could be missed, as could a weak one to a uniform strain.", "The Debye temperature is that of a Debye spectrum with the same mean frequency, and can lie far from the usual one, which rests on the sound waves.", "The dispersion's lines are in the reciprocal axes of the conventional cell, and run from Γ up to the wave that doubles the primitive cell. A point with * is interpolated, which is least sure for the lowest branches, and can make a real mode imaginary.", "The remaining notes are on the crystal's structure and ground state.", "Without a U, r²SCAN can turn an insulating sulfide or selenide with moments into a metal, as r²SCAN did GaV₄S₈ in our tests, though most such metals had no gap in HSE06 either."], "caution": "The crystal's structure or ground state is in some doubt; see the notes after the results.", "structure": {"origin_choice": 2, "cell": {"a": 9.42}, "sites": [["Ni", "8a", 0.125, 0.125, 0.125], ["Ni", "16d", 0.5, 0.5, 0.5], ["S", "32e", 0.2582, 0.2582, 0.2582]], "relaxed_in": "r²SCAN", "starting_structure": "a measured one from the Crystallography Open Database"}, "values": {"has_imaginary_modes": false, "highest_frequency_cm-1": 407, "optical_frequencies_at_gamma_cm-1": [147, 147, 147, 154, 154, 154, 155, 155, 155, 222, 222, 233, 233, 235, 235, 235, 242, 242, 242, 277, 294, 294, 294, 331, 331, 331, 339, 339, 349, 349, 349, 352, 352, 352, 373, 373, 373, 397, 407], "frequencies_at_zone_boundary_cm-1": {"L": [82, 82, 109, 109, 144, 144, 145, 154, 160, 172, 188, 193, 193, 205, 205, 230, 230, 251, 252, 252, 253, 270, 270, 276, 276, 308, 308, 315, 315, 333, 333, 333, 339, 339, 345, 345, 347, 364, 364, 378, 393, 397], "X": [102, 102, 119, 119, 152, 152, 159, 159, 179, 179, 180, 180, 185, 185, 203, 203, 228, 228, 246, 246, 281, 281, 283, 283, 296, 296, 307, 307, 320, 320, 323, 323, 331, 331, 348, 348, 355, 355, 363, 363, 386, 386]}, "dispersion_cm-1": {"(ζ, 0, 0)": {"ζ = 0": [0, 0, 0, 147, 147, 147, 154, 154, 154, 155, 155, 155, 222, 222, 233, 233, 235, 235, 235, 242, 242, 242, 277, 294, 294, 294, 331, 331, 331, 339, 339, 349, 349, 349, 352, 352, 352, 373, 373, 373, 397, 407], "ζ = 1/2*": [58, 58, 99, 143, 143, 144, 147, 147, 162, 164, 164, 164, 209, 218, 227, 227, 230, 239, 243, 253, 253, 255, 256, 295, 295, 305, 316, 316, 326, 330, 332, 340, 343, 343, 349, 351, 351, 366, 366, 372, 393, 399], "ζ = 1": [102, 102, 119, 119, 152, 152, 159, 159, 179, 179, 180, 180, 185, 185, 203, 203, 228, 228, 246, 246, 281, 281, 283, 283, 296, 296, 307, 307, 320, 320, 323, 323, 331, 331, 348, 348, 355, 355, 363, 363, 386, 386]}, "(ζ, ζ, 0)": {"ζ = 0": [0, 0, 0, 147, 147, 147, 154, 154, 154, 155, 155, 155, 222, 222, 233, 233, 235, 235, 235, 242, 242, 242, 277, 294, 294, 294, 331, 331, 331, 339, 339, 349, 349, 349, 352, 352, 352, 373, 373, 373, 397, 407], "ζ = 1/2*": [76, 83, 119, 128, 139, 139, 146, 153, 158, 164, 166, 191, 203, 215, 218, 221, 224, 245, 252, 253, 254, 261, 265, 280, 297, 307, 309, 312, 317, 329, 333, 333, 338, 339, 346, 350, 351, 357, 366, 376, 392, 394], "ζ = 1": [102, 102, 119, 119, 152, 152, 159, 159, 179, 179, 180, 180, 185, 185, 203, 203, 228, 228, 246, 246, 281, 281, 283, 283, 296, 296, 307, 307, 320, 320, 323, 323, 331, 331, 348, 348, 355, 355, 363, 363, 386, 386]}, "(ζ, ζ, ζ)": {"ζ = 0": [0, 0, 0, 147, 147, 147, 154, 154, 154, 155, 155, 155, 222, 222, 233, 233, 235, 235, 235, 242, 242, 242, 277, 294, 294, 294, 331, 331, 331, 339, 339, 349, 349, 349, 352, 352, 352, 373, 373, 373, 397, 407], "ζ = 1/4*": [47, 47, 91, 134, 134, 148, 148, 149, 152, 164, 170, 170, 218, 218, 225, 234, 234, 243, 244, 244, 246, 246, 262, 293, 293, 305, 319, 319, 324, 334, 334, 342, 346, 346, 350, 350, 350, 367, 367, 375, 395, 402], "ζ = 1/2": [82, 82, 109, 109, 144, 144, 145, 154, 160, 172, 188, 193, 193, 205, 205, 230, 230, 251, 252, 252, 253, 270, 270, 276, 276, 308, 308, 315, 315, 333, 333, 333, 339, 339, 345, 345, 347, 364, 364, 378, 393, 397]}}, "density_of_states": {"bin_width_cm-1": 25, "percent_of_modes": [0, 0, 1, 2, 4, 8, 9, 6, 8, 8, 8, 6, 9, 17, 8, 5, 0]}, "mean_frequency_cm-1": 255, "mean_frequency_by_element_cm-1": {"Ni": 214, "S": 285}, "debye_temperature_of_the_mean_frequency_K": 488, "widest_gap_cm-1": 7, "branch_groups": [{"branches": 40, "range_cm-1": [0, 378], "kinetic_energy_percent": {"S": 55, "Ni": 45}}, {"branches": 2, "range_cm-1": [385, 407], "kinetic_energy_percent": {"S": 92}}], "zero_point_energy_meV_per_atom": 47.4, "vibrational_free_energy_meV_per_atom": {"50 K": 47, "100 K": 46, "200 K": 35, "298 K": 15, "600 K": -86, "1000 K": -278}, "vibrational_entropy_J_per_K_mol_atoms": {"50 K": 1.0, "100 K": 5.2, "200 K": 15.3, "298 K": 23.4, "600 K": 39.6, "1000 K": 52.1}, "isochoric_heat_capacity_J_per_K_mol_atoms": {"50 K": 2.8, "100 K": 10.0, "200 K": 18.7, "298 K": 21.8, "600 K": 24.1, "1000 K": 24.6}, "isochoric_specific_heat_at_298_K_J_per_g_K": 0.501, "mean_on_site_force_constant_N_per_m": {"Ni": 182, "S": 166}, "rms_displacement_along_one_axis_at_298_K_Å": {"Ni": 0.073, "S": 0.075}, "rms_displacement_along_one_axis_at_0_K_Å": {"Ni": 0.04, "S": 0.046}}, "measured": ["Measured: heat capacity 164.8 J/(mol K) (298 K).", "Measured: highest zone-centre phonon 375 cm⁻¹ (Raman).", "Measured: standard entropy 186.6 J/(mol K) (298 K)."], "ground_state": {"method": "r²SCAN", "program": "dft", "energy_above_hull_meV_per_atom": 0, "magnetic_order": "ferrimagnetic"}, "notes_on_the_results": {"notes": ["The zone's boundary is listed only where a wave doubles the cell. The softest mode there has 56% of its kinetic energy on Ni and 44% on S, and moves the atoms mostly across the wavevector.", "The remaining notes are on the crystal's structure and ground state.", "DFT often gives a metal weak moments that the real one lacks, so this one's may not be real."]}, "run_times": {"this_property": ["r²SCAN single point (14 atoms, 8×8×8 k-mesh, spin-polarised): 52 s on 4 vCPUs (AMD EPYC).", "r²SCAN single point, 14 runs (spin-polarised): from 74 s (14 atoms, 8×8×8 k-mesh) to 3.9 min (28 atoms, 256 k-points) on 16 vCPUs (AMD EPYC), summing to 39 min.", "phonopy, phonon spectrum and thermal properties from given force constants (14 atoms): 2 s on 4 vCPUs (AMD EPYC).", "phonopy, phonon density of states from given force constants (14 atoms): 2 s on 4 vCPUs (AMD EPYC).", "phonopy, phonon dispersion from given force constants (14 atoms): 1 s on 4 vCPUs (AMD EPYC).", "Together these used 11 vCPU-hours."]}}